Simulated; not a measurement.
{"formula": "MgIr2B2", "space_group": "Fddd", "property": "Mössbauer parameters", "of": {"nucleus": "193Ir"}, "method": {"name": "r²SCAN", "program": "dft", "known_error": "These runs use's own PAW data, which differ from the ground state's."}, "notes": ["Spin–orbit coupling is left out, which can move the gradients at and beside Ir. In our tests it moved some heavy elements' by next to nothing, and Bi's in Bi₂Se₃ by over half."], "values": {"sites": {"Ir": {"isomer_shift_mm_per_s": 1.01, "quadrupole_splitting_mm_per_s": 6.48, "Vzz_1e21_V_per_m2": 41.4, "asymmetry": 0.31, "Vzz_axis": "at 67° to its shortest bond (to B)"}}}, "structure": {"origin_choice": 2, "cell": {"a": 5.241, "b": 9.266, "c": 11.28}, "sites": [["Mg", "8a", 0.125, 0.125, 0.125], ["Ir", "16g", 0.125, 0.125, 0.5009], ["B", "16f", 0.125, 0.4488, 0.125]], "relaxed_in": "r²SCAN", "starting_structure": "a calculated one, made by putting other elements into a structure from the Materials Project or the Crystallography Open Database and relaxing it with the learned potential PET-OMat"}, "ground_state": {"method": "r²SCAN", "program": "dft", "energy_above_hull_meV_per_atom": 0, "magnetic_order": "none"}, "notes_on_the_results": {"notes": ["The parameters are for atoms at rest. Velocities are for the γ ray of 73 keV. The splitting has the sign of eQVzz, for the ground level's tabulated quadrupole moment Q of +751 mb (Stone, IAEA, INDC(NDS)-0833, 2021).", "By Löwdin's projections in the DFT code, Ir's d orbitals hold 7.99 electrons, and dxy + dx²−y² − (dxz + dyz)/2 − dz² is −0.38, with z along the axis of Vzz. These counts move charge from anions to cations, so they compare only between sites with like neighbours, and to about 0.03 electron. A positive imbalance makes Vzz more positive, but uneven p orbitals, which aren't counted, often outweigh it.", "The isomer shift is against Ir metal, from the density at the nucleus by a straight line that is fitted to the measured shifts of 7 sites. So few sites make the known error itself unsure, and five of them are complex ions, which we calculated in salts of our own choice."]}, "run_times": {"this_property": ["r²SCAN single point with electric field gradients (10 atoms, 2,916 k-points): 2.8 min on 4 vCPUs (Intel Xeon).", "r²SCAN single point with electric field gradients on a coarser k-mesh as a check (10 atoms, 1,372 k-points): 31 s on 4 vCPUs (Intel Xeon).", "r²SCAN single point (10 atoms, 675 k-points): 25 s on 4 vCPUs (AMD EPYC).", "Together these used 15 vCPU-minutes."]}}